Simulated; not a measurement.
{"formula": "TaRhCu", "space_group": "Ama2", "property": "Bader charges", "method": {"name": "r²SCAN, with Bader's analysis of the density", "program": "our DFT code", "known_error": "In our tests on over 100 crystals, our DFT code's and VASP's mean charges of an element differed by 0.01 e in the median, and by about 0.3 e at most, in perchlorates, where our DFT code's match a calculation with all the electrons."}, "notes": ["A Bader charge is not an oxidation state: in a salt it's usually smaller, and in an alloy it also counts how the atoms share the space.", "Our own script averages the atoms' charges, and gives any maximum of the density on a bond between two like atoms of a non-metal or metalloid to those atoms.", "Electrons between the atoms, as in an electride, count as an atom's unless the density has a maximum there.", "The values leave out spin–orbit coupling."], "structure": {"cell": {"a": 4.612, "b": 4.657, "c": 8.113}, "sites": [["Ta", "4b", 0.25, 0.2246, 0], ["Rh", "4b", 0.25, 0.2134, 0.3396], ["Cu", "4b", 0.25, 0.2195, 0.6712]], "relaxed_in": "r²SCAN", "starting_structure": "a calculated one from the Alexandria database"}, "values": {"mean_charges_e": {"Ta": 1.36, "Rh": -1.02, "Cu": -0.35}, "mean_basin_volumes_Å3": {"Ta": 13.4, "Rh": 17.4, "Cu": 12.8}}, "ground_state": {"method": "r²SCAN", "program": "our DFT code", "energy_above_hull_meV_per_atom": 38, "magnetic_order": "none"}, "run_times": {"this_property": ["Our DFT code, r²SCAN single point with Bader charges (6 atoms, 972 k-points): 54 s on 4 vCPUs (Intel Xeon)."]}}